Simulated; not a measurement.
{"formula": "Hf2Fe2Si2C", "space_group": "C2/m", "property": "Bader charges", "method": {"name": "r²SCAN, with Bader's analysis of the density", "program": "our DFT code", "known_error": "In our tests on over 100 crystals, our DFT code's and VASP's mean charges of an element differed by 0.01 e in the median, and by about 0.3 e at most, in perchlorates, where our DFT code's match a calculation with all the electrons."}, "notes": ["A Bader charge is not an oxidation state: in a salt it's usually smaller, and in an alloy it also counts how the atoms share the space.", "Our own script averages the atoms' charges, and gives any maximum of the density on a bond between two like atoms of a non-metal or metalloid to those atoms.", "Electrons between the atoms, as in an electride, count as an atom's unless the density has a maximum there.", "The values leave out spin–orbit coupling.", "The remaining notes are on the crystal's structure and ground state.", "r²SCAN puts the magnetic metals Cr, Fe and Co too low in energy beside many of their compounds, so one that has been made can seem unstable, most of all where that element is among its competing phases."], "caution": "The crystal's structure or ground state is in some doubt; see the notes after the results.", "values": {"mean_charges_e": {"Hf": 1.73, "Fe": -0.35, "Si": -0.61, "C": -1.54}, "mean_basin_volumes_Å3": {"Hf": 13.1, "Fe": 12.0, "Si": 15.6, "C": 11.2}}, "structure": {"cell": {"a": 10.012, "b": 3.678, "c": 6.372, "beta": 127.84}, "sites": [["Hf", "4i", 0.4378, 0, 0.7055], ["Fe", "4i", 0.2062, 0, 0.0974], ["Si", "4i", 0.1515, 0, 0.6897], ["C", "2a", 0, 0, 0]], "relaxed_in": "r²SCAN", "starting_structure": "a calculated one from the Alexandria database"}, "ground_state": {"method": "r²SCAN", "program": "our DFT code", "energy_above_hull_meV_per_atom": 127, "magnetic_order": "antiferromagnetic"}, "notes_on_the_results": {"notes": ["The remaining notes are on the crystal's structure and ground state.", "DFT often gives a metal weak moments that the real one lacks, so this one's may not be real."]}, "run_times": {"this_property": ["Our DFT code, r²SCAN single point with Bader charges (14 atoms, 576 k-points, spin-polarised): 68 s on 16 vCPUs (AMD EPYC)."]}}